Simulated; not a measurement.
{"formula": "Fe3Zn4", "space_group": "I4/mmm", "property": "electric field gradients and quadrupole couplings", "method": {"name": "r²SCAN", "program": "dft", "known_error": "In our tests on 74 crystals, none a known magnet or with a U, 83 quadrupole couplings lay typically 10% from the measured ones, but small ones can be far off, and in four salts with nearly degenerate d orbitals Fe's Mössbauer splittings were mostly 1.6 to 3 times too large."}, "notes": ["The gradients are for atoms at rest. Vzz is the tensor's principal value of largest size. A coupling is the size of eQVzz/h, for the isotope's tabulated quadrupole moment Q (Stone, IAEA, INDC(NDS)-0833, 2021). A site's number counts its element's sites in the structure's order.", "The gradients are those of the magnetic state, whose order, uneven filling of the orbitals or slight distortion can give a site a gradient or an asymmetry that the structure's symmetry forbids. Where it makes a site's atoms differ, the largest is given. An NQR line leaves out the hyperfine field of that order, which would split it.", "The remaining notes are on the crystal's structure and ground state.", "r²SCAN puts the magnetic metals Cr, Fe and Co too low in energy beside many of their compounds, so one that has been made can seem unstable, most of all where that element is among its competing phases.", "r²SCAN can give a metal moments that are too large, or that the real one lacks, and can choose the wrong order."], "caution": "Some of these results are doubtful; see the notes after them.", "values": {"sites": {"Fe1": {"Vzz_1e21_V_per_m2": 3.79, "asymmetry": 0.0}, "Fe2": {"Vzz_1e21_V_per_m2": 3.42, "asymmetry": 0.0}, "Zn1": {"Vzz_1e21_V_per_m2": -1.43, "asymmetry": 0.0, "Vzz_axis": "along c", "isotope": "67Zn", "quadrupole_coupling_size_MHz": 4.21, "highest_NQR_line_MHz": 1.26}, "Zn2": {"Vzz_1e21_V_per_m2": -1.61, "asymmetry": 0.0, "Vzz_axis": "along c", "isotope": "67Zn", "quadrupole_coupling_size_MHz": 4.74, "highest_NQR_line_MHz": 1.42}}}, "structure": {"cell": {"a": 2.565, "c": 27.443}, "sites": [["Fe", "2a", 0, 0, 0], ["Fe", "4e", 0, 0, 0.2854], ["Zn", "4e", 0, 0, 0.1445], ["Zn", "4e", 0, 0, 0.4303]], "relaxed_in": "r²SCAN", "starting_structure": "a calculated one from the Alexandria database"}, "ground_state": {"method": "r²SCAN", "program": "dft", "energy_above_hull_meV_per_atom": 30, "magnetic_order": "ferromagnetic", "kind_of_order_is_decided_in_this_method": false}, "notes_on_the_results": {"notes": ["At Fe1 and Fe2, a coarser mesh of k-points may change the gradient by up to a quarter, or by 0.04 × 10²¹ V/m² where it is small.", "The remaining notes are on the crystal's structure and ground state.", "The crystal's relaxation moved far from the starting structure.", "The magnetic order is undecided, since the lowest states are too close to rank with confidence."]}, "run_times": {"this_property": ["r²SCAN single point with electric field gradients, 2 runs (7 atoms, spin-polarised): 46 s (2,187 k-points) and 86 s (4,563 k-points) on 16 vCPUs (Intel Xeon)."]}}